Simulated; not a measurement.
{"formula": "KGaPu2Cl8", "space_group": "P2/m", "property": "Bader charges", "method": {"name": "r²SCAN+U (U = 1 eV on Pu), with Bader's analysis of the density", "program": "our DFT code", "known_error": "In our tests on over 100 crystals, our DFT code's and VASP's mean charges of an element differed by 0.01 e in the median, and by about 0.3 e at most, in perchlorates, where our DFT code's match a calculation with all the electrons."}, "notes": ["A Bader charge is not an oxidation state: in a salt it's usually smaller, and in an alloy it also counts how the atoms share the space.", "Our own script averages the atoms' charges, and gives any maximum of the density on a bond between two like atoms of a non-metal or metalloid to those atoms.", "The values leave out spin–orbit coupling.", "The remaining notes are on the crystal's structure and ground state.", "With spin–orbit coupling a gap in r²SCAN+U is usually too narrow, so it needn't be nearer the real one than the gap without.", "r²SCAN+U can choose the wrong magnetic order, or give one to a crystal that really has none."], "caution": "The crystal's structure or ground state is in some doubt; see the notes after the results.", "structure": {"cell": {"a": 6.814, "b": 8.665, "c": 6.656, "beta": 93.15}, "sites": [["K", "1a", 0, 0, 0], ["Ga", "1b", 0, 0.5, 0], ["Pu", "2l", 0.5, 0.2523, 0.5], ["Cl", "2m", 0.2872, 0, 0.6353], ["Cl", "2n", 0.2851, 0.5, 0.6397], ["Cl", "4o", 0.2655, 0.2583, 0.165]], "relaxed_in": "r²SCAN+U (U = 1 eV on Pu)", "starting_structure": "a calculated one from the Alexandria database"}, "values": {"mean_charges_e": {"K": 0.87, "Ga": 0.78, "Pu": 2.08, "Cl": -0.73}, "mean_basin_volumes_Å3": {"K": 21.6, "Ga": 24.8, "Pu": 21.1, "Cl": 35.9}}, "ground_state": {"method": "r²SCAN+U", "program": "our DFT code", "energy_above_hull_meV_per_atom": 98, "magnetic_order": "antiferromagnetic"}, "notes_on_the_results": {"notes": ["The basins leave out 4% of the cell, where the density is under 0.001 electrons per bohr³.", "The remaining notes are on the crystal's structure and ground state.", "The ground state's moments on plutonium are the spins alone, without the orbital moments that spin–orbit coupling brings. The real moments on plutonium, and their order, may be quite different, or they may vanish."]}, "run_times": {"this_property": ["Our DFT code, r²SCAN+U single point with Bader charges (24 atoms, 48 k-points, spin-polarised): 55 s on 16 vCPUs (Intel Xeon)."]}}